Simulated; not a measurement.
{"formula": "GaAlO3", "space_group": "C2/m", "property": "point defect", "of": {"defect": "Ga on Al's site"}, "method": {"name": "DD-RSH-CAM supercell at one k-point, with the atoms relaxed from where r²SCAN left them after a search in PBEsol, and corrected for its size, with r²SCAN's changes of energy in a larger supercell of 190 atoms", "program": "VASP 6.6.1, with our DFT code for the band gap and the permittivities, and pydefect 0.10.1 for the correction", "known_error": "This sort of defect wasn't checked systematically, but donors' levels deeper than 0.1 eV were 0.4 eV from measured ones on average, and anion vacancies' 0.2 eV; those tests had no larger supercell and no relaxation in the hybrid."}, "notes": ["Charges from +2 to −2 were calculated, in a supercell of 100 atoms whose images lie 10.3 Å apart. There, at one mean-value k-point, away from Γ, VASP relaxed 35 defect structures with PBEsol, and then, with r²SCAN, the best at each charge that the defect held. A relaxation stops, often at its first step in the second functional, once it is predicted to gain under 4 meV more in the first or 8 meV in the second, and that gain is counted. One that runs out of steps may have up to 50 meV left. The size correction (after Kumagai and Oba) uses a static permittivity of 8.4 to 11.1 by axis.", "An electron that might trap itself beside it wasn't sought. This Ga has no valence electron left to give once the defect's charge is 0, so at +2 the further holes are on the host's atoms. Only the nearest neighbours are listed, so longer bonds may be left out.", "In our tests on nine oxides of Zn, Cd or main-group metals, DD-RSH-CAM's gap was always wider than the measured one, by 0.7 eV on average. So this gap may be too wide, and levels may lie nearer one edge or both than is given.", "The remaining notes are on the crystal's structure and ground state.", "The gap in r²SCAN is typically 20 to 30% too narrow, by our tests."], "caution": "Some of these results are doubtful; see the notes after them.", "values": {"host_band_gap_eV": 7.01, "stable_charges": null, "transition_levels": [{"charges": "+2/+1", "above_valence_band_eV": null, "below_conduction_band_eV": null}, {"charges": "+1/0", "above_valence_band_eV": null, "below_conduction_band_eV": null}]}, "structure": {"cell": {"a": 12.003, "b": 2.954, "c": 5.724, "beta": 104.26}, "sites": [["Ga", "4i", 0.0915, 0, 0.2969], ["Al", "4i", 0.3399, 0, 0.1816], ["O", "4i", 0.1651, 0, 0.6174], ["O", "4i", 0.1751, 0, 0.0611], ["O", "4i", 0.4988, 0, 0.2409]], "relaxed_in": "r²SCAN", "starting_structure": "an ordered model of a disordered alloy, made by putting other elements into a structure from the Materials Project or the Crystallography Open Database and relaxing it with the learned potential PET-OMat"}, "ground_state": {"method": "r²SCAN", "program": "our DFT code", "energy_above_hull_meV_per_atom": 2, "magnetic_order": "none"}, "notes_on_the_results": {"notes": ["VASP then relaxed the perfect cell and three of the defect's structures in DD-RSH-CAM, on the same lattice. The perfect cell's atoms moved by up to 0.04 Å, which gained 0.17 eV, and the defect's structures were given the same moves beforehand. The valence-band top is the perfect cell's highest level, moved by r²SCAN's step from its k-point to the true top. The gap of 7.01 eV is DD-RSH-CAM's by our DFT code on r²SCAN's structure, plus the 0.06 eV by which relaxing widened it at the cell's k-point. DD-RSH-CAM's share of exact exchange falls from 100% at short range to 30% at long range, which is the inverse of the crystal's electronic permittivity, and is half way between at 0.3 Å.", "The study in r²SCAN has these doubts. A hole traps itself beside it by 0.62 eV, and in the perfect crystal by 0.63 eV, so the defect hardly binds it, and the energy and levels at a charge of +1 aren't counted. The hybrid started only from its structures, so a level beside a charge of +1 isn't settled here either.", "With r²SCAN, VASP also relaxed the states that are stable or nearly so in a larger supercell, of 190 atoms whose images lie 13.1 Å apart, and corrected them likewise. That changed their energies by 0.00 eV at +1 and −0.01 eV at 0. DD-RSH-CAM wasn't run in that cell, and its energies at those charges are given the same changes.", "As the Fermi level rises through the gap, the defect's charge seems to go from +2 to +1, then 0. (+2/+1) isn't settled, and came out 0.13 eV above the valence-band top and 6.88 eV below the conduction-band bottom. (+1/0) isn't settled, and came out 1.55 eV above the valence-band top and 5.47 eV below the conduction-band bottom. No negative state was found to be stable in the gap.", "Counting from the valence-band top, the study from r²SCAN's energies, in HSE06's gap of 5.1 eV, has (+1/0) at 0.62 eV. That puts (+1/0) 4.52 eV below HSE06's conduction-band bottom. That study's energy at a charge of +1 isn't plain r²SCAN's, whose self-interaction tends to spread a carrier. The trapped hole's energy is taken from its orbital, as calculated in the same structure without that carrier. Not all of that study's levels are settled.", "At a charge of 0, it has 6 O at 1.90 to 2.07 Å, where Al had 6 O at 1.86 to 2.01 Å. At a charge of +1, with one unpaired electron and 86% of the atoms' spin on one O, it has 6 O at 1.89 to 2.16 Å, where Al had 6 O at 1.86 to 2.01 Å. At a charge of +2, it has 6 O at 1.81 to 2.15 Å, where Al had 6 O at 1.86 to 2.01 Å, and lies 0.3 Å off the site, and one O atom has moved 1.2 Å off its site, and two O have formed a bond of 1.47 Å.", "The defect's own relaxation in DD-RSH-CAM gained 0.22 eV at +2, 0.07 eV at +1 and 0.01 eV at 0. With self-interaction taken out, the study in r²SCAN traps a hole 0.62 eV from the valence-band top, at a charge of +1. Methods can differ by half an eV or more on such a carrier, even on one structure.", "The following capture's numbers are only for information, and aren't settled, since its level isn't. At a charge of +1 the defect can capture an electron from the conduction-band bottom, which frees 5.47 eV. The atoms then move, by 2.5 amu^½ Å in mass-weighted distance, and give 1.61 eV to phonons, so the emission peaks at 3.86 eV. Of that relaxation, 0.30 eV is the correction for the cell's size, mostly for the ions' polarisation beyond it. The motion and its forces are only those within the cell. By the forces that set off that motion, the phonons' mean energy is 62 meV, and so the Huang–Rhys factor is 26. That makes the band 0.75 eV wide at half its height in the cold, and 0.82 eV at 300 K. The two states' parabolas cross 2.3 eV up, which is the classical barrier to capture without light. Any error in DD-RSH-CAM's gap passes into these energies.", "That near the valence-band top, and at so high a charge, (+2/+1) may not lie in the gap at all, given the error of the correction for the cell's size."]}, "run_times": {"this_property": ["Our DFT code, r²SCAN DFPT permittivity and Born charges with their ground state (10 atoms, 96 k-points, further k-points of its own for the field's response): 9 s on 16 vCPUs (AMD EPYC).", "Our DFT code, RPA@r²SCAN dielectric matrix at one q-point with its ground state (10 atoms, 6 k-points, 883 empty bands, 150 eV screening cutoff): 12 s on 4 vCPUs (AMD EPYC).", "Our DFT code, DD-RSH-CAM single point (10 atoms, 80 k-points): 31 s on 16 vCPUs (AMD EPYC).", "Our DFT code, DD-RSH-CAM's screened stand-in single point with band energies (10 atoms, 80 k-points, bands at 3 k-points): 37 s on 16 vCPUs (AMD EPYC).", "Our DFT code, r²SCAN single point (10 atoms, 96 k-points): 6 s on 4 vCPUs (AMD EPYC).", "Our DFT code, HSE06 single point with band energies (10 atoms, 80 k-points, bands at 3 k-points): 32 s on 16 vCPUs (AMD EPYC).", "Our DFT code, r²SCAN single point with band energies (10 atoms, 200 k-points, bands at 4 k-points): 9 s on 4 vCPUs (AMD EPYC).", "Our DFT code, r²SCAN DFPT Γ-point phonons, permittivity and Born charges with their ground state (10 atoms, 96 k-points, further k-points of its own for the field's response): 14 s on 16 vCPUs (AMD EPYC).", "pydefect, finite-size charge corrections, 42 runs: 2 to 7 s each on 4 vCPUs, summing to 1.9 min.", "Its runs, timed or not, include those on the perfect crystal, and the semilocal search for the defect's structures."]}}